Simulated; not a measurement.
{"formula": "BaPt4Ga6", "space_group": "P-6m2", "property": "optical response and colour of a metal", "method": {"name": "r²SCAN", "program": "dft", "known_error": "In our tests on 21 metals, its reflectance near 633 nm missed the measured one by 4 percentage points in the median, but by 19 to 28 in copper, TiN and AuAl₂, and in an earlier test by 38 in VN."}, "notes": ["The spectrum is that of independent particles, without local fields or spin–orbit coupling. The free electrons' damping isn't calculated, but taken as 0.1 eV. The transitions between bands are smeared by 0.1 eV, and their lifetimes, which would smooth peaks and dips, are left out.", "A reflectance is a flat surface's at normal incidence, and the colour is that of its mirror reflection in daylight. They and ε are means over polarisations. The film is free-standing and has that mean ε, and the sunlight is AM1.5G. The sphere is far smaller than the wavelength, and a value for a range is a mean over photon energy.", "The lowest plasmon is taken as the first energy at which ε₁ rises through zero with an ε₂ under 2, or under 5 if that zero is sharp. The strongest peak of energy loss can lie far higher. Over 8 eV ε₁ often grazes zero, so the plasmon can be many eV wide, and another zero could have counted. Its energy hasn't been tested against measurement."], "values": {"unscreened_plasma_energy_of_free_electrons_eV": 4.92, "least_unscreened_plasma_energy_over_polarisations_eV": 3.66, "polarisation_of_plasmon_and_onset": "along c", "lowest_plasmon_eV": 13.96, "interband_onset_eV": null, "reflectance_percent": {"450 nm": 52, "550 nm": 64, "633 nm": 68, "650 nm": 68}, "permittivity_at_633_nm": {"ε1": -11, "ε2": 16}, "interband_ε2": {"0.5 eV": 94, "0.75 eV": 79, "1 eV": 51, "1.25 eV": 33, "1.5 eV": 21, "2 eV": 15, "3 eV": 9.1, "5 eV": 8.1}, "plasmonic_quality_−ε1/ε2_at_633_nm": 0.65, "colour_CIELAB": {"L*": 84, "a*": -1, "b*": 11, "C*": 11}, "sunlight_absorbed_by_an_opaque_piece_percent": 32, "daylight_through_a_10_nm_film_percent": 29, "width_of_hyperbolic_range_eV": 0.0, "absorption_of_a_small_sphere_in_water_um2_per_um3": {"400 to 700 nm": 22, "700 to 1350 nm": 3.7}, "mean_interband_ε2_from_800_to_2500_nm": 54}, "structure": {"cell": {"a": 7.41, "c": 4.119}, "sites": [["Ba", "1a", 0, 0, 0], ["Pt", "1c", "1/3", "2/3", 0], ["Pt", "3k", 0.7933, 0.2067, 0.5], ["Ga", "3j", 0.5335, 0.4665, 0], ["Ga", "3k", 0.2004, 0.7996, 0.5]], "relaxed_in": "r²SCAN", "starting_structure": "a calculated one from the Alexandria database"}, "ground_state": {"method": "r²SCAN", "program": "dft", "energy_above_hull_meV_per_atom": 24, "magnetic_order": "none"}, "notes_on_the_results": {"notes": ["The free electrons' plasma energy is 4.92 eV (3.7 across c and 6.8 along c). The plasmon is given for light polarised along c, where the crystal conducts best. That polarisation's ε₁ first rises through zero at 3.07 eV, but with an ε₂ of 6.2 that is too damped to count as a plasmon. The lowest zero that is sharp, or has little loss, is the plasmon at 13.96 eV.", "For light polarised along c, the ε₂ of the transitions between bands is already over 1 at 0.3 eV, the lowest energy that is looked at, so no onset is given. A clear window, in which it stays under 1 just above the plasmon, is looked for only where the plasmon lies under 5 eV.", "At 633 nm, by axis, ε is −7.3 + 19i across c and −18 + 10i along c. Depending on the polarisation, it reflects 61% across c and 80% along c, a contrast of 19 points.", "The absorption of a small sphere of it in water has no strong, clear peak between 0.5 and 5 eV, but rises to 62 μm² per μm³ by 5 eV. The sphere's plasmon needs ε₁ near −3.5 and a small ε₂.", "From 3.08 eV to 4.26 eV, ε₁ is negative for one polarisation and positive for another, and that is the widest of several such stretches. But to count as hyperbolic it has to be larger in size than ε₂ in both, and no such range is 0.05 eV wide. Within that stretch it comes nearest at 4.00 eV, where ε is −1.4 + 8.2i across c and 1.3 + 8.8i along c."]}, "run_times": {"this_property": ["r²SCAN single point with independent-particle optics (11 atoms, 396 k-points, 166 bands, k·p interpolation between the k-points): 2.0 min on 4 vCPUs (AMD EPYC)."]}}